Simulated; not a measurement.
{"formula": "CuGa(SO4)2", "space_group": "C2/m", "property": "electric field gradients and quadrupole couplings", "method": {"name": "r²SCAN", "program": "dft", "known_error": "In our tests on 74 crystals, 83 quadrupole couplings of various elements lay typically 10% from the measured ones, and within 25% four times in five, though small ones can be far off."}, "notes": ["The gradients are for atoms at rest. Vzz is the tensor's principal value of largest size. A coupling is the size of eQVzz/h, for the isotope's tabulated quadrupole moment Q (Stone, IAEA, INDC(NDS)-0833, 2021). A site's number counts its element's sites in the structure's order.", "The remaining notes are on the crystal's structure and ground state.", "r²SCAN binds monovalent Cu in oxides too weakly against divalent Cu and the metal, by about 0.1 eV for each Cu atom in our test against measurement. So it makes Cu₂O unstable against CuO and Cu, though the real one is stable.", "r²SCAN puts Cu's and Ag's filled d levels too high, so such a compound's gap is typically 0.8 to 1.5 eV too narrow, and can close."], "caution": "Some of these results are doubtful; see the notes after them.", "structure": {"cell": {"a": 8.051, "b": 5.131, "c": 7.43, "beta": 99.29}, "sites": [["Cu", "2a", 0, 0, 0], ["Ga", "2c", 0, 0, 0.5], ["S", "4i", 0.3256, 0, 0.2922], ["O", "4i", 0.2254, 0, 0.1109], ["O", "4i", 0.226, 0, 0.4422], ["O", "8j", 0.064, 0.2655, 0.6899]], "relaxed_in": "r²SCAN", "starting_structure": "a calculated one, made by putting other elements into a structure from the Materials Project or the Crystallography Open Database and relaxing it with the learned potential PET-OMat"}, "values": {"sites": {"Cu": {"Vzz_1e21_V_per_m2": -7.5, "asymmetry": 0.29, "Vzz_axis": "towards a neighbouring O", "isotope": "63Cu", "quadrupole_coupling_size_MHz": 39.9, "highest_NQR_line_MHz": 20.2}, "Ga": {"Vzz_1e21_V_per_m2": 1.12, "asymmetry": 0.3, "isotope": "69Ga", "quadrupole_coupling_size_MHz": 4.62, "highest_NQR_line_MHz": 2.34}, "S": {"Vzz_1e21_V_per_m2": -1.88, "asymmetry": 0.83, "isotope": "33S", "quadrupole_coupling_size_MHz": 3.16, "highest_NQR_line_MHz": 1.75}, "O1": {"Vzz_1e21_V_per_m2": 14.4, "asymmetry": 0.24, "isotope": "17O", "quadrupole_coupling_size_MHz": 8.92, "highest_NQR_line_MHz": 2.65}, "O2": {"Vzz_1e21_V_per_m2": 15.5, "asymmetry": 0.24, "isotope": "17O", "quadrupole_coupling_size_MHz": 9.62, "highest_NQR_line_MHz": 2.85}, "O3": {"Vzz_1e21_V_per_m2": 15.1, "asymmetry": 0.3, "isotope": "17O", "quadrupole_coupling_size_MHz": 9.36, "highest_NQR_line_MHz": 2.76}}}, "ground_state": {"method": "r²SCAN", "program": "dft", "energy_above_hull_meV_per_atom": 41, "magnetic_order": "none"}, "notes_on_the_results": {"notes": ["By Löwdin's projections, Cu's d orbitals hold 9.78 electrons, and dxy + dx²−y² − (dxz + dyz)/2 − dz² is +0.19, with z along the axis of Vzz. These counts move charge from anions to cations, so they compare only between sites with like neighbours, and to about 0.03 electron. A positive imbalance makes Vzz more positive, but uneven p orbitals, which aren't counted, often outweigh it.", "Where the asymmetry is near 1, Vzz's sign and axis say little."]}, "run_times": {"this_property": ["r²SCAN single point with electric field gradients (12 atoms, 256 k-points): 16 s on 4 vCPUs (AMD EPYC).", "r²SCAN single point (12 atoms, 256 k-points): 19 s on 4 vCPUs (AMD EPYC).", "Together these used 2.3 vCPU-minutes."]}}